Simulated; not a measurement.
{"material": "amorphous SiO₂/largely crystalline HfO₂ with an oxide layer of 75% Dy and 25% B", "family": "dipole layers between amorphous silica and largely crystalline hafnia", "design": {"dopant": "Dy", "codopant": "B", "share": 25}, "added_cations_1e14_per_cm2": {"B": 1.81, "Dy": 5.44}, "method": "Learned potentials made this structure. NEP89 quenched the two films, and PET-MAD relaxed them, and then, with every mass set to 25 u, melted the middle of the stack at 5000 K, held it at 3200 K for 4.5 ps, cooled it to 1400 K in 9 ps and then to 100 K, and relaxed it. r²SCAN in our DFT code at 500 eV (PAW, Γ point, dipole correction) then relaxed it for up to 12 steps, towards 0.12 eV/Å. Atoms tagged 0 stayed where the potentials put them, and those tagged 2 moved as one body. The undoped stacks' and crystalline oxides' values were calculated beforehand in our DFT code, with the same PAW files. A threshold shift is the vacuum step of a blank, which is the same stack with a layer of HfO₂, less this stack's. The learned potential is poor for open 4f shells, so it melted Y in place of Dy, and only the DFT relaxation tells the two apart. There Dy is trivalent, with its 4f electrons held in the core, so their levels are left out of the gap.", "check_against_measurements": "This method missed its check: for six elements, differences between mean shifts were 0.32 V off, where 0.25 was allowed and predicting no change gives 0.44. That supports a large change's direction, and not its size. The other quantities are unchecked. No measured shift was compared for B. Measured with Dy alone, in other stacks: about −0.25 V from a 1 nm cap, of which an unknown share reached the interface (Van Elshocht et al., Journal of Vacuum Science and Technology B 27, 209, 2009).", "limits": "There is no silicon channel, gate metal or fixed charge, and the layer was put at the interface by hand. The potentials have no explicit long-range electrostatics. PET-MAD's energies favour large dipoles more than r²SCAN's do, so it probably exaggerates differences between layers. The slab's free faces can set its gap. The melt's height is fixed by an assumed volume for each oxide, which the added thickness mostly repeats.", "note": "This is one small glass. Its step scatters from glass to glass by 0.6 to 1.2 V, depending on the layer, so only the mean of many is a prediction. A state's shares are as our DFT code divides it among the atoms, and another division would give other shares.", "caution": "Some of these results are doubtful; see the notes after them.", "zero_of_the_shifts": "The blank only adds HfO₂ to HfO₂, which should shift nothing, yet its vacuum step lies 0.26 ± 0.05 V from that of the stack with no layer, for an unknown cause. So the zero of these shifts is unsure by about that much, and those from the blank were mostly more negative than the measured ones. This layer's mean shift is negative from the blank and positive from the stack with no layer, so the calculation doesn't show which way it moves a threshold.", "threshold_shift_of_all_cells_V": {"mean": -0.259, "standard_error": 0.069, "cells": 128, "mean_from_the_stack_with_no_layer": 0.006}, "r2SCAN": {"vacuum_step_hafnia_less_silica_eV": -2.439, "slab_gap_eV": 2.511, "highest_filled_state_shares": {"Si": 0.07, "O": 0.93, "Hf": 0.0, "Dy": 0.0, "B": 0.0}, "lowest_empty_state_shares": {"Si": 0.0, "O": 0.4, "Hf": 0.6, "Dy": 0.0, "B": 0.0}, "threshold_shift_V": 1.478, "largest_force_left_eV_per_angstrom": 0.173, "dopants": {"B": {"effective_coordination_number": 2.98, "oxygen_bond_angstrom": 1.373, "share_of_its_oxygens_on_Si": 0.17, "share_of_its_oxygens_on_Hf": 0.33}, "Dy": {"effective_coordination_number": 5.09, "oxygen_bond_angstrom": 2.262, "share_of_its_oxygens_on_Si": 0.43, "share_of_its_oxygens_on_Hf": 0.54}}, "Si_O_Si_bridges": 41, "oxygens_on_one_Si": 13, "O_O_bonds": 0}, "structure_from_the_learned_potentials": {"cell_angstrom": [10.5, 10.5, 29.0], "elements": "Si O Si O O Si Si O Si O O O O Si O Si O O O O Si O Si O O Si Si Si O O O O Si O O Si O O O Si O O O Si O Si O O O O O O O Si Si O O O O O O O Si Si Si O Si O O Si O O Hf Hf Hf Hf Hf O O O Hf Hf O Hf Hf O O O O O O Hf O O O O O O Hf Hf O Hf O O O O O O Hf O O O Hf O Hf O Hf Hf O O O O O Hf O Hf O O O O O Hf Hf O Hf Hf O O O O O O O O O Dy Dy Dy O Dy B Dy O O O O O Dy B O O O O O", "tags": "11110010100100000000010111100001010100101010001010110011000111111111001122212222211122112112121211111212111212122212112122121212122112212111212211111111111111111111", "positions_angstrom": [[7.755, 5.036, 8.964], [7.007, 0.186, 14.116], [3.652, 9.958, 13.03], [10.004, 8.928, 9.937], [0.617, 8.298, 5.719], [5.634, 7.336, 8.399], [6.55, 3.654, 11.666], [6.863, 6.361, 8.849], [3.467, 8.008, 17.791], [8.092, 10.269, 7.795], [0.619, 5.64, 5.854], [5.18, 8.047, 9.732], [3.835, 1.949, 5.228], [0.667, 4.243, 6.685], [4.625, 6.351, 7.573], [8.202, 0.136, 6.201], [4.425, 3.103, 7.47], [7.179, 9.641, 5.389], [0.771, 4.534, 8.283], [8.822, 2.155, 8.429], [4.677, 1.736, 8.308], [7.29, 4.063, 10.247], [8.435, 2.931, 7.062], [4.29, 9.462, 11.661], [10.035, 9.824, 15.134], [3.544, 3.057, 10.86], [6.072, 1.455, 13.652], [1.352, 7.004, 6.315], [7.817, 1.752, 6.078], [5.42, 7.312, 5.227], [9.778, 3.491, 6.362], [3.699, 6.832, 11.474], [3.579, 0.453, 5.871], [0.505, 0.457, 10.731], [2.006, 3.444, 6.252], [4.844, 7.98, 11.3], [9.753, 10.49, 5.72], [1.272, 7.04, 7.948], [2.51, 2.188, 11.735], [5.799, 8.831, 5.793], [6.143, 7.786, 12.26], [2.869, 7.014, 5.766], [4.593, 0.735, 13.525], [7.788, 0.97, 8.843], [6.238, 1.427, 8.632], [0.658, 9.84, 6.216], [9.28, 5.695, 9.102], [2.009, 0.063, 5.662], [0.749, 7.077, 14.936], [0.725, 9.852, 7.825], [8.238, 0.46, 10.306], [9.115, 9.764, 12.424], [3.978, 0.544, 7.449], [3.627, 3.347, 6.074], [2.413, 5.809, 11.383], [2.359, 8.991, 9.867], [5.976, 8.555, 7.386], [4.214, 4.76, 5.475], [7.401, 4.099, 7.585], [1.093, 6.232, 10.454], [2.082, 5.615, 12.944], [3.894, 2.025, 9.674], [1.355, 1.114, 12.06], [0.441, 5.946, 9.002], [9.51, 10.141, 10.921], [6.884, 2.183, 12.402], [0.986, 9.389, 9.354], [0.192, 1.758, 12.902], [4.566, 9.791, 5.311], [4.319, 6.324, 5.971], [2.112, 10.409, 12.867], [2.856, 4.471, 10.54], [6.754, 4.463, 22.241], [9.342, 2.71, 23.34], [4.091, 9.712, 23.332], [2.592, 4.538, 18.09], [9.344, 9.709, 23.337], [8.195, 0.963, 23.765], [5.345, 6.211, 21.756], [2.623, 6.212, 21.952], [1.508, 4.463, 22.244], [5.159, 6.131, 19.642], [4.021, 2.919, 17.802], [0.277, 2.7, 19.681], [9.341, 6.208, 23.339], [5.385, 4.466, 23.716], [9.524, 3.253, 14.971], [3.993, 4.464, 19.725], [0.135, 7.965, 23.706], [8.704, 9.457, 18.456], [3.323, 5.064, 16.284], [1.508, 7.963, 22.236], [9.353, 1.245, 19.451], [8.193, 4.463, 23.768], [0.694, 7.962, 19.915], [0.134, 4.458, 23.714], [3.416, 9.266, 18.867], [3.396, 6.638, 18.72], [0.339, 8.55, 16.275], [2.631, 0.885, 18.119], [6.484, 4.513, 20.161], [6.757, 7.958, 22.238], [6.248, 5.899, 17.912], [2.621, 2.715, 21.956], [6.574, 0.956, 20.081], [8.34, 4.233, 16.693], [4.925, 8.066, 17.111], [0.096, 2.705, 21.758], [5.128, 2.764, 19.549], [7.875, 6.209, 21.946], [4.03, 1.061, 19.653], [5.342, 2.721, 21.756], [6.758, 0.963, 22.238], [2.62, 9.713, 21.944], [10.448, 9.834, 19.53], [5.384, 0.964, 23.704], [7.774, 0.96, 18.274], [5.234, 9.868, 19.624], [8.195, 7.956, 23.765], [9.244, 7.389, 16.682], [7.87, 2.714, 21.951], [2.944, 7.966, 23.763], [1.305, 0.89, 20.112], [4.091, 2.714, 23.342], [6.126, 7.995, 19.907], [1.505, 0.962, 22.238], [6.697, 2.812, 18.21], [2.944, 0.961, 23.763], [0.793, 5.543, 17.782], [0.093, 9.714, 21.752], [5.385, 7.963, 23.709], [7.441, 7.982, 17.557], [7.782, 4.676, 18.591], [2.944, 4.466, 23.773], [4.093, 6.213, 23.342], [10.497, 6.077, 19.519], [5.344, 9.708, 21.749], [5.924, 2.441, 14.913], [1.354, 4.49, 20.118], [9.379, 4.141, 19.605], [0.1, 6.208, 21.759], [0.943, 10.068, 17.825], [0.135, 0.958, 23.712], [7.867, 9.71, 21.955], [7.019, 4.781, 12.694], [5.201, 9.821, 15.703], [9.245, 1.026, 14.183], [2.903, 6.683, 14.648], [2.348, 8.002, 16.654], [5.333, 4.037, 16.166], [8.808, 3.055, 16.087], [9.762, 5.586, 15.332], [3.581, 0.409, 16.574], [5.84, 5.51, 14.664], [8.579, 1.781, 16.575], [4.948, 3.498, 11.55], [8.08, 6.27, 14.13], [7.687, 8.455, 13.558], [6.917, 5.526, 13.842], [8.587, 6.52, 18.971], [7.078, 8.53, 15.732], [3.808, 8.814, 14.198], [1.474, 2.681, 18.06], [6.302, 10.095, 17.873]]}, "structure_after_r2SCAN": {"cell_angstrom": [10.5, 10.5, 29.0], "elements": "Si O Si O O Si Si O Si O O O O Si O Si O O O O Si O Si O O Si Si Si O O O O Si O O Si O O O Si O O O Si O Si O O O O O O O Si Si O O O O O O O Si Si Si O Si O O Si O O Hf Hf Hf Hf Hf O O O Hf Hf O Hf Hf O O O O O O Hf O O O O O O Hf Hf O Hf O O O O O O Hf O O O Hf O Hf O Hf Hf O O O O O Hf O Hf O O O O O Hf Hf O Hf Hf O O O O O O O O O Dy Dy Dy O Dy B Dy O O O O O Dy B O O O O O", "tags": "11110010100100000000010111100001010100101010001010110011000111111111001122212222211122112112121211111212111212122212112122121212122112212111212211111111111111111111", "positions_angstrom": [[7.765, 5.052, 8.924], [6.728, 0.387, 14.036], [3.525, 10.202, 12.764], [9.931, 8.94, 9.915], [0.617, 8.298, 5.719], [5.634, 7.336, 8.399], [6.538, 3.775, 11.609], [6.863, 6.361, 8.849], [2.974, 8.466, 17.677], [8.092, 10.269, 7.795], [0.619, 5.64, 5.854], [5.037, 7.912, 9.741], [3.835, 1.949, 5.228], [0.667, 4.243, 6.685], [4.625, 6.351, 7.573], [8.202, 0.136, 6.201], [4.425, 3.103, 7.47], [7.179, 9.641, 5.389], [0.771, 4.534, 8.283], [8.822, 2.155, 8.429], [4.677, 1.736, 8.308], [7.287, 4.082, 10.198], [8.435, 2.931, 7.062], [4.26, 9.66, 11.463], [9.547, 10.203, 14.905], [3.543, 3.2, 10.779], [5.874, 1.685, 13.508], [1.352, 7.004, 6.315], [7.817, 1.752, 6.078], [5.42, 7.312, 5.227], [9.778, 3.491, 6.362], [3.502, 7.066, 11.719], [3.579, 0.453, 5.871], [0.423, 0.513, 10.521], [2.006, 3.444, 6.252], [4.73, 8.109, 11.294], [9.753, 10.49, 5.72], [1.272, 7.04, 7.948], [2.312, 2.46, 11.516], [5.799, 8.831, 5.793], [6.022, 7.961, 12.254], [2.869, 7.014, 5.766], [4.403, 1.017, 13.248], [7.788, 0.97, 8.843], [6.238, 1.427, 8.632], [0.658, 9.84, 6.216], [9.275, 5.719, 9.049], [2.009, 0.063, 5.662], [0.556, 7.523, 14.537], [0.725, 9.852, 7.825], [8.152, 0.487, 10.318], [9.064, 9.896, 12.374], [3.978, 0.544, 7.449], [3.627, 3.347, 6.074], [2.347, 5.896, 11.349], [2.243, 8.968, 9.947], [5.976, 8.555, 7.386], [4.214, 4.76, 5.475], [7.401, 4.099, 7.585], [1.035, 6.244, 10.427], [1.907, 5.582, 12.861], [3.913, 2.084, 9.678], [1.211, 1.325, 11.814], [0.428, 5.962, 8.958], [9.441, 10.167, 10.86], [6.95, 2.341, 12.398], [0.926, 9.465, 9.382], [-0.002, 1.938, 12.596], [4.566, 9.791, 5.311], [4.319, 6.324, 5.971], [1.986, 10.641, 12.617], [3.046, 4.702, 10.464], [6.386, 4.901, 21.795], [8.974, 3.148, 22.894], [3.724, 10.15, 22.887], [2.266, 4.917, 17.692], [8.976, 10.147, 22.891], [7.827, 1.401, 23.319], [4.977, 6.649, 21.311], [2.256, 6.65, 21.506], [1.14, 4.901, 21.798], [4.812, 6.628, 19.159], [3.618, 3.249, 17.421], [-0.079, 3.137, 19.241], [8.973, 6.646, 22.893], [5.018, 4.904, 23.27], [9.378, 3.624, 14.661], [3.71, 4.892, 19.242], [-0.233, 8.403, 23.26], [8.413, 9.911, 18.152], [3.086, 5.498, 15.962], [1.14, 8.401, 21.79], [9.036, 1.682, 19.063], [7.826, 4.901, 23.322], [0.351, 8.38, 19.469], [-0.233, 4.896, 23.268], [2.836, 9.718, 18.733], [2.878, 7.033, 18.484], [0.128, 8.988, 15.862], [2.317, 1.347, 17.755], [6.134, 4.958, 19.737], [6.389, 8.396, 21.792], [5.936, 6.288, 17.494], [2.253, 3.153, 21.51], [6.231, 1.375, 19.636], [8.135, 4.62, 16.35], [4.596, 8.606, 17.465], [-0.271, 3.143, 21.312], [4.8, 3.158, 19.143], [7.508, 6.647, 21.5], [3.736, 1.45, 19.251], [4.974, 3.159, 21.311], [6.39, 1.401, 21.792], [2.253, 10.151, 21.499], [10.171, 10.282, 19.106], [5.016, 1.402, 23.259], [7.458, 1.399, 17.894], [4.866, 10.197, 19.101], [7.827, 8.394, 23.319], [9.1, 7.84, 16.41], [7.502, 3.152, 21.505], [2.577, 8.404, 23.317], [0.994, 1.361, 19.676], [3.724, 3.152, 22.896], [5.955, 8.412, 19.601], [1.138, 1.4, 21.792], [6.342, 3.253, 17.775], [2.576, 1.399, 23.318], [0.43, 5.897, 17.289], [-0.274, 10.152, 21.306], [5.017, 8.401, 23.263], [7.297, 8.366, 17.361], [7.441, 5.069, 18.195], [2.576, 4.904, 23.327], [3.725, 6.651, 22.896], [10.196, 6.498, 19.061], [4.976, 10.146, 21.304], [5.661, 2.721, 14.701], [1.034, 4.927, 19.662], [9.049, 4.595, 19.217], [-0.268, 6.646, 21.313], [0.622, 10.516, 17.384], [-0.233, 1.396, 23.266], [7.5, 10.148, 21.51], [6.956, 4.974, 12.563], [4.957, 10.063, 15.469], [8.93, 1.429, 13.846], [2.709, 7.003, 14.267], [2.151, 8.432, 16.329], [5.047, 4.393, 15.847], [8.601, 3.452, 15.743], [9.712, 5.912, 15.108], [3.353, 0.66, 16.348], [5.646, 5.813, 14.38], [8.305, 2.19, 16.208], [4.938, 3.496, 11.577], [7.938, 6.53, 13.988], [7.573, 8.699, 13.528], [6.785, 5.802, 13.649], [8.262, 6.914, 18.597], [6.657, 8.632, 15.561], [3.634, 9.09, 13.959], [1.092, 3.114, 17.613], [6.071, 10.532, 17.446]]}, "notes_on_the_results": {"known_limit": "Where our DFT code holds a lanthanide's 4f shell in the core, it uses pslibrary's PAW files with an added f projector. That projector was set by agreement with VASP, so a repeat in VASP isn't wholly independent. "}, "run_times": ["melt and quench of 2 cells with the learned potential PET-MAD, 64 runs (164 atoms): 3,274 to 5,510 s each on 4 vCPUs (AMD EPYC).", "r²SCAN relaxation in our DFT code, 128 runs (164 atoms): 138 to 979 s each on 16 vCPUs (AMD EPYC, Intel Xeon).", "HSE06 single point in our DFT code, 4 runs (164 atoms): 504 to 807 s each on 16 vCPUs (AMD EPYC)."]}